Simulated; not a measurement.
{"formula": "Ag5VS4F2", "space_group": "Amm2", "property": "Bader charges", "method": {"name": "r²SCAN, with Bader's analysis of the density", "program": "our DFT code", "known_error": "In our tests on over 100 crystals, our DFT code's and VASP's mean charges of an element differed by 0.01 e in the median, and by about 0.3 e at most, in perchlorates, where our DFT code's match a calculation with all the electrons."}, "notes": ["A Bader charge is not an oxidation state: in a salt it's usually smaller, and in an alloy it also counts how the atoms share the space.", "Our own script averages the atoms' charges, and gives any maximum of the density on a bond between two like atoms of a non-metal or metalloid to those atoms.", "The remaining notes are on the crystal's structure and ground state.", "r²SCAN puts Cu's and Ag's filled d levels too high, so such a compound's gap is typically 0.6 to 1.1 eV too narrow, and can close."], "values": {"mean_charges_e": {"Ag": 0.6, "V": 1.6, "S": -0.77, "F": -0.76}, "mean_basin_volumes_Å3": {"Ag": 19.4, "V": 9.8, "S": 23.7, "F": 13.5}}, "structure": {"cell": {"a": 6.913, "b": 11.184, "c": 5.92}, "sites": [["Ag", "2a", 0, 0, 0], ["Ag", "8f", 0.2535, 0.1921, 0.4691], ["V", "2b", 0.5, 0, 0.9067], ["S", "4c", 0.2475, 0, 0.6884], ["S", "4e", 0.5, 0.1558, 0.125], ["F", "4d", 0, 0.186, 0.1928]], "relaxed_in": "r²SCAN", "starting_structure": "a calculated one, made by putting other elements into a structure from the Materials Project or the Crystallography Open Database and relaxing it with the learned potential PET-OMat"}, "ground_state": {"method": "r²SCAN", "program": "our DFT code", "energy_above_hull_meV_per_atom": 197, "magnetic_order": "none"}, "run_times": {"this_property": ["Our DFT code, r²SCAN single point with Bader charges (12 atoms, 180 k-points): 40 s on 4 vCPUs (AMD EPYC)."]}}